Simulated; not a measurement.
{"formula": "Rb3LaF7", "space_group": "Cm", "property": "band gap", "method": {"name": "HSE06, without phonons or spin–orbit coupling", "program": "dft", "known_error": "In our tests HSE06 and r²SCAN disagreed on which magnets are half-metals, as on Co₂MnSi and Co₂FeSi, and we have no test of one spin's gap against measurement."}, "notes": ["HSE06 exaggerates a metal's splitting of the spins, and can make a half-metal of one that really has no such gap, or no moments.", "The calculation keeps the crystal's symmetry, so it could miss a gap that needs orbitals or charges to order, or atoms to pair.", "The remaining notes are on the crystal's structure and ground state.", "r²SCAN can give a metal moments that are too large, or that the real one lacks, and can choose the wrong order."], "caution": "The crystal's structure or ground state is in some doubt; see the notes after the results.", "structure": {"cell": {"a": 9.727, "b": 9.258, "c": 7.105, "beta": 132.25}, "sites": [["Rb", "2a", 0, 0, 0], ["Rb", "4b", 0.0108, 0.2708, 0.5629], ["La", "2a", 0.5601, 0, 0.1164], ["F", "2a", 0.3738, 0, 0.212], ["F", "2a", 0.6757, 0, 0.9174], ["F", "2a", 0.8637, 0, 0.503], ["F", "4b", 0.1219, 0.2544, 0.2813], ["F", "4b", 0.3787, 0.1962, 0.8167]], "relaxed_in": "r²SCAN", "starting_structure": "a calculated one from the Alexandria database"}, "values": {"band_gap_eV": 0.0, "gap_of_one_spin_eV": 8.3, "sizes_of_the_largest_moments_within_atomic_spheres_μB": {"F": 0.28}}, "ground_state": {"method": "r²SCAN", "program": "dft", "energy_above_hull_meV_per_atom": 88, "band_gap_eV": 0.0, "magnetic_order": "ferromagnetic", "kind_of_order_is_decided_in_this_method": false}, "notes_on_the_results": {"notes": ["The bands touch, cross or nearly do, so any gap is under 0.05 eV.", "The band edges aren't followed once the gap has closed, so how far the bands overlap or have crossed is unknown.", "It is a half-metal in HSE06: the majority spin has a gap of 8.30 eV, with the Fermi level about 1.3 eV above the gap's lower edge.", "In r²SCAN it is a half-metal too.", "The remaining notes are on the crystal's structure and ground state.", "The magnetic order is undecided, since the lowest states are too close to rank with confidence.", "The ground state's Fermi level lies about 0.2 eV below a gap of about 6.3 eV, with 1 hole between them for every 11 atoms. The crystal's carriers and moments are those of holes in its anions' p bands. A functional without exact exchange spreads such holes too far, and so can a hybrid on the same symmetric structure. A real crystal would probably trap them, on single anions or in bonds between two, and not be a magnetic metal."]}, "run_times": {"this_property": ["HSE06 single point with band energies (11 atoms, 4×4×4 k-mesh, bands at 6 k-points, spin-polarised): 83 s on 16 vCPUs (Intel Xeon)."]}}